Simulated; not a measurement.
{"formula": "Ba2Ac2Fe4O11", "space_group": "Cmmm", "property": "orbital make-up of the electronic states", "method": {"name": "r²SCAN+U (U = 2.5 eV on Fe), with Löwdin's projections of the states", "program": "our DFT code", "known_error": "In our tests on eleven compounds of Cr to Ni, VASP's U, which acts on other orbitals than our DFT code's, gave the d states 1 to 9 points more of the valence edge, in one made the lowest empty state another band's, and moved the d states' centre up by up to 0.4 eV and the anion's p down by up to 0.6 in the five where those were compared, while another choice of orbitals often changes a share by 10 to 60% of itself."}, "notes": ["Our DFT code projects the states on free atoms' orbitals, made orthogonal by Löwdin's method, and our own script averages over energy, so counts and shares are approximate.", "A shell's centre is the mean energy of the middle 80% of its filled states, over all its element's atoms, and its marks are the means around their 10% and 90% points. Its count includes its share of the bonds, so a formally empty shell has one too.", "What a shell has below the lowest energy that is counted, as in the 2s bands of N, O and F, is left out, so its count can be short.", "Energies are from the valence-band top, and states are counted down to −12 eV, or −17 for Ba 5p. A shell may have gaps between its marks, so its centre is a mean and needn't be a level. Weight in a distant band can pull a mark far out, and the centre too.", "The U lowers the filled states of the shell that it acts on and raises the empty ones, so these figures depend on its size.", "The shares of the highest filled and the lowest empty state are means over any states that are degenerate with them. Those within 0.3 eV can differ, since a flatter band nearby can outweigh that state.", "The rest of the states lies in shells that aren't named, such as most elements' outer s, or in no orbital, as between the atoms. Most metals' empty p shells aren't projected on, so their neighbours' counts and shares take in part of that weight.", "The empty d shell of Ba is projected on for the shares, and not for the counts.", "The d shells of Ba and Ac are wide enough to take in part of the neighbours' states, so their weight in the filled states can be too high.", "The f shell of Ac is empty in the free atom, so its count is mixed in from other states, and its weight in the filled states depends much on the projection.", "r²SCAN puts the empty f levels of Ac too low, so their share of the lowest empty states can be too high.", "These states are calculated without spin–orbit coupling, which would split Ba 5p.", "The remaining notes are on the crystal's structure and ground state.", "In our tests on oxides, the gap in r²SCAN with a U missed measured ones by 0.5 eV on average, and was about as often too wide as too narrow.", "r²SCAN+U can choose the wrong magnetic order, or give one to a crystal that really has none."], "values": {"filled_shells": {"Ba 5p": {"electrons_per_atom": 5.9, "centre_eV": -11.09, "lower_mark_eV": -11.4, "upper_mark_eV": -10.0}, "Fe 3d": {"electrons_per_atom": 5.7, "centre_eV": -5.42, "lower_mark_eV": -6.5, "upper_mark_eV": -1.5}, "Ac 6d": {"electrons_per_atom": 1.1, "centre_eV": -2.79, "lower_mark_eV": -5.3, "upper_mark_eV": -1.3}, "Ac 5f": {"electrons_per_atom": 0.4, "centre_eV": -2.44, "lower_mark_eV": -5.4, "upper_mark_eV": -0.9}, "O 2p": {"electrons_per_atom": 5.1, "centre_eV": -2.28, "lower_mark_eV": -5.0, "upper_mark_eV": -0.8}}, "shares_within_0.3_eV_of_the_valence_band_top_percent": {"O 2p": 76, "Fe 3d": 19, "Ac 6d": 1, "the rest": 4}, "shares_within_0.3_eV_of_the_conduction_band_bottom_percent": {"Fe 3d": 63, "O 2p": 15, "Ac 6d": 9, "Ac 5f": 4, "Ba 5d": 1, "the rest": 8}, "shares_of_the_highest_filled_state_percent": {"O 2p": 77, "Fe 3d": 19, "the rest": 3}, "shares_of_the_lowest_empty_state_percent": {"Fe 3d": 60, "Ac 6d": 13, "O 2p": 13, "Ac 5f": 4, "the rest": 9}}, "structure": {"cell": {"a": 8.077, "b": 15.899, "c": 3.979}, "sites": [["Ba", "4e", 0.25, 0.25, 0], ["Fe", "4j", 0, 0.1313, 0.5], ["Fe", "4j", 0, 0.3749, 0.5], ["Ac", "4g", 0.265, 0, 0], ["O", "2c", 0.5, 0, 0.5], ["O", "4i", 0, 0.0997, 0], ["O", "4i", 0, 0.3785, 0], ["O", "4j", 0, 0.2497, 0.5], ["O", "8q", 0.2401, 0.1114, 0.5]], "relaxed_in": "r²SCAN+U (U = 2.5 eV on Fe)", "starting_structure": "a guess, made by putting other elements into another crystal's structure, and relaxing or resizing it with learned potentials"}, "ground_state": {"method": "r²SCAN+U", "program": "our DFT code", "energy_above_hull_meV_per_atom": 0, "magnetic_order": "antiferromagnetic"}, "notes_on_the_results": {"notes": ["The highest energy at which Ba 5p holds most of the states is −10.79 eV, and the next band begins 3.85 eV above that."]}, "run_times": {"this_property": ["Our DFT code, r²SCAN+U single point with density of states, 2 runs (38 atoms, 4×4×4 k-mesh, 8×8×8 k-mesh for the density of states, spin-polarised): 1.9 to 4.2 min each on 16 vCPUs.", "Of these, the runs added for the analysis of the shells (methods run: r²SCAN+U) used 30 vCPU-minutes.", "Of these, the runs added for the analysis of the band edges (methods run: r²SCAN+U) used 68 vCPU-minutes.", "A calculation may also rest on runs that weren't added for it."]}}